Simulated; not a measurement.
{"material": "amorphous GaLaO₃ on GaN", "family": "amorphous insulators on GaN and silicon carbide", "design": {"channel": "GaN", "host": "Ga", "guest": "La", "share": 0.5, "nitrogen": 0}, "what": "one periodic stack of amorphous GaLaO₃ and GaN(0001), with two interfaces", "formula": "Ga142La22H18N120O75", "method": "Quenched from the melt with the learned potential PET-MAD, and partly relaxed in r²SCAN with the channel's inner planes held. The barriers use this stack's line-up, HSE06 edges for the channel, and dielectric-dependent PBE0 edges for the vibrating glass. The channel is two mirrored halves, whose backs are capped with hydrogen and face each other across a gap.", "check_against_measurements": {"summary": "Barriers for holes were compared with 18 photoemission values from three groups, mostly of simple oxides on GaN. A change of insulator within one group's values was 0.63 eV off, against 1.03 eV for predicting no change, but among the metal oxides alone it was hardly better than predicting no change. Barriers for electrons failed the same check (1.6 eV off, no better than no change), and oxynitrides, the interface's own dipole and the other properties are unchecked.", "properties": {"barrier for holes": {"bar": "missed, with an error in a change of 0.63 eV, where 0.5 was allowed and predicting no change gives 1.03", "least_change_taken_as_resolved": "0.65 eV"}}, "failed": {"barrier for electrons": "an error in a change of 1.63 eV, against a bar of 0.50 and 1.60 for predicting no change"}}, "known_limit": "Against 12 measured cases on GaN and SiC, ten of this method's conduction edges were within about 0.8 eV, as often high as low. MgO's was about 3 eV too low, and that of an oxide of Al and Ti 1.5 eV too high. So a change in the barrier for electrons between insulators was no better than predicting none.", "caveats": ["By our own rule, a cell is partly crystallised if its cations' strongest Bragg peak is over half a perfect crystal's. Glassy ones have 0.15 to 0.4 of it, and some lie between.", "The hybrid's gaps of these glasses can miss those of real films by about 2 eV either way. Silica's is 9.9 eV against a measured 8.9 (Afanas'ev and Stesmans, 2000), and MgO's barriers on GaN are 2.3 eV for holes and 0.1 for electrons, against a measured 1.2 and 2.8 (Supardan and colleagues, 2019)."], "against_photoemission": "This very pair wasn't compared. In the check's Ga₂O₃ on GaN, the insulator's conduction edge over the channel's valence edge is 0.38 eV below one group's measured value, and the barrier for holes is within 0.1 eV of one group's measured value. In the check's La₂O₃ on GaN, the barrier for holes is 0.97 eV below one group's measured value. This design may miss by another amount.", "quench_ps": 13.8, "partly_crystallised": false, "strongest_bragg_peak_of_the_cations": 0.215, "barriers_ev": {"electrons": 1.507, "holes": 0.615}, "r2scan_gap_at_one_k_point_ev": 2.138, "largest_force_left_ev_angstrom": 0.257, "structure_from_learned_potential": {"lattice_angstrom": [[9.567, 5.524, 0.0], [-9.567, 5.524, 0.0], [0.0, 0.0, 47.588]], "sites_fractional": [["Ga", 0.0018, 0.5046, 0.5888], ["Ga", 0.1678, 0.8352, 0.5872], ["Ga", 0.9999, 0.002, 0.5905], ["Ga", 0.1681, 0.3369, 0.5914], ["Ga", 0.3375, 0.669, 0.5896], ["Ga", 0.334, 0.1642, 0.589], ["Ga", 0.5001, 0.5016, 0.5898], ["Ga", 0.6696, 0.8352, 0.5867], ["Ga", 0.5018, 0.0019, 0.5884], ["Ga", 0.6673, 0.3327, 0.5886], ["Ga", 0.8334, 0.6679, 0.5881], ["Ga", 0.8377, 0.1718, 0.5867], ["N", 0.1696, 0.6689, 0.5756], ["N", 0.3349, 1.0, 0.5753], ["N", 0.1676, 0.169, 0.5778], ["N", 0.3334, 0.5001, 0.5763], ["N", 0.5013, 0.8356, 0.5758], ["N", 0.5005, 0.3328, 0.5761], ["N", 0.6671, 0.6653, 0.5753], ["N", 0.837, 0.0039, 0.5751], ["N", 0.6669, 0.1676, 0.5752], ["N", 0.8335, 0.5004, 0.5765], ["N", 0.0002, 0.8362, 0.5757], ["N", 0.0055, 0.3404, 0.5756], ["Ga", 0.1674, 0.6667, 0.5347], ["Ga", 0.3338, 0.0003, 0.5344], ["Ga", 0.1665, 0.1673, 0.5357], ["Ga", 0.333, 0.4996, 0.5353], ["Ga", 0.4996, 0.8333, 0.5347], ["Ga", 0.5, 0.3335, 0.5351], ["Ga", 0.6662, 0.6656, 0.5345], ["Ga", 0.8344, 0.0005, 0.5344], ["Ga", 0.6664, 0.1667, 0.5344], ["Ga", 0.8335, 0.4999, 0.5348], ["Ga", 0.9999, 0.8343, 0.5347], ["Ga", 0.0018, 0.3348, 0.5348], ["N", 0.0, 0.5, 0.5216], ["N", 0.1667, 0.8333, 0.5216], ["N", 0.0, 0.0, 0.5216], ["N", 0.1667, 0.3333, 0.5216], ["N", 0.3333, 0.6667, 0.5216], ["N", 0.3333, 0.1667, 0.5216], ["N", 0.5, 0.5, 0.5216], ["N", 0.6667, 0.8333, 0.5216], ["N", 0.5, 0.0, 0.5216], ["N", 0.6667, 0.3333, 0.5216], ["N", 0.8333, 0.6667, 0.5216], ["N", 0.8333, 0.1667, 0.5216], ["Ga", 0.0, 0.5, 0.4804], ["Ga", 0.1667, 0.8333, 0.4804], ["Ga", 0.0, 0.0, 0.4804], ["Ga", 0.1667, 0.3333, 0.4804], ["Ga", 0.3333, 0.6667, 0.4804], ["Ga", 0.3333, 0.1667, 0.4804], ["Ga", 0.5, 0.5, 0.4804], ["Ga", 0.6667, 0.8333, 0.4804], ["Ga", 0.5, 0.0, 0.4804], ["Ga", 0.6667, 0.3333, 0.4804], ["Ga", 0.8333, 0.6667, 0.4804], ["Ga", 0.8333, 0.1667, 0.4804], ["N", 0.1667, 0.6667, 0.467], ["N", 0.3333, 1.0, 0.467], ["N", 0.1667, 0.1667, 0.467], ["N", 0.3333, 0.5, 0.467], ["N", 0.5, 0.8333, 0.467], ["N", 0.5, 0.3333, 0.467], ["N", 0.6667, 0.6667, 0.467], ["N", 0.8333, 1.0, 0.467], ["N", 0.6667, 0.1667, 0.467], ["N", 0.8333, 0.5, 0.467], ["N", 0.0, 0.8333, 0.467], ["N", 1.0, 0.3333, 0.467], ["Ga", 0.1667, 0.6667, 0.4259], ["Ga", 0.3333, 1.0, 0.4259], ["Ga", 0.1667, 0.1667, 0.4259], ["Ga", 0.3333, 0.5, 0.4259], ["Ga", 0.5, 0.8333, 0.4259], ["Ga", 0.5, 0.3333, 0.4259], ["Ga", 0.6667, 0.6667, 0.4259], ["Ga", 0.8333, 1.0, 0.4259], ["Ga", 0.6667, 0.1667, 0.4259], ["Ga", 0.8333, 0.5, 0.4259], ["Ga", 0.0, 0.8333, 0.4259], ["Ga", 1.0, 0.3333, 0.4259], ["N", 0.0, 0.5, 0.4124], ["N", 0.1667, 0.8333, 0.4124], ["N", 0.0, 0.0, 0.4124], ["N", 0.1667, 0.3333, 0.4124], ["N", 0.3333, 0.6667, 0.4124], ["N", 0.3333, 0.1667, 0.4124], ["N", 0.5, 0.5, 0.4124], ["N", 0.6667, 0.8333, 0.4124], ["N", 0.5, 0.0, 0.4124], ["N", 0.6667, 0.3333, 0.4124], ["N", 0.8333, 0.6667, 0.4124], ["N", 0.8333, 0.1667, 0.4124], ["Ga", 0.0, 0.5, 0.3713], ["Ga", 0.1667, 0.8333, 0.3713], ["Ga", 0.0, 0.0, 0.3713], ["Ga", 0.1667, 0.3333, 0.3713], ["Ga", 0.3333, 0.6667, 0.3713], ["Ga", 0.3333, 0.1667, 0.3713], ["Ga", 0.5, 0.5, 0.3713], ["Ga", 0.6667, 0.8333, 0.3713], ["Ga", 0.5, 0.0, 0.3713], ["Ga", 0.6667, 0.3333, 0.3713], ["Ga", 0.8333, 0.6667, 0.3713], ["Ga", 0.8333, 0.1667, 0.3713], ["N", 0.1667, 0.6667, 0.3578], ["N", 0.3333, 1.0, 0.3578], ["N", 0.1667, 0.1667, 0.3578], ["N", 0.3333, 0.5, 0.3578], ["N", 0.5, 0.8333, 0.3578], ["N", 0.5, 0.3333, 0.3578], ["N", 0.6667, 0.6667, 0.3578], ["N", 0.8333, 1.0, 0.3578], ["N", 0.6667, 0.1667, 0.3578], ["N", 0.8333, 0.5, 0.3578], ["N", 0.0, 0.8333, 0.3578], ["N", 1.0, 0.3333, 0.3578], ["H", 0.3333, 1.0, 0.3364], ["H", 0.1667, 0.1667, 0.3364], ["H", 0.3333, 0.5, 0.3364], ["H", 0.5, 0.8333, 0.3364], ["H", 0.6667, 0.6667, 0.3364], ["H", 0.6667, 0.1667, 0.3364], ["H", 0.8333, 0.5, 0.3364], ["H", 0.0, 0.8333, 0.3364], ["H", 1.0, 0.3333, 0.3364], ["Ga", 0.0004, 0.4943, 0.0021], ["Ga", 0.1662, 0.8303, 0.0017], ["Ga", 0.0016, 0.9949, 0.0005], ["Ga", 0.1671, 0.3289, 0.0003], ["Ga", 0.336, 0.6651, 0.9997], ["Ga", 0.3357, 0.1699, 0.0003], ["Ga", 0.4992, 0.4937, 0.0006], ["Ga", 0.6658, 0.8269, 0.0006], ["Ga", 0.4998, 0.9961, 0.0015], ["Ga", 0.6709, 0.3311, 0.0001], ["Ga", 0.8378, 0.6626, 0.9985], ["Ga", 0.8373, 0.1607, 0.0015], ["N", 0.1694, 0.6642, 0.0141], ["N", 0.3341, 0.0001, 0.0131], ["N", 0.1662, 0.1629, 0.0141], ["N", 0.3346, 0.4981, 0.0131], ["N", 0.5013, 0.83, 0.0137], ["N", 0.5053, 0.3319, 0.0138], ["N", 0.668, 0.6611, 0.0129], ["N", 0.8328, 0.9931, 0.0134], ["N", 0.6702, 0.1635, 0.0134], ["N", 0.8345, 0.497, 0.0136], ["N", 0.9991, 0.8281, 0.0139], ["N", 0.0004, 0.327, 0.0141], ["Ga", 0.1675, 0.6666, 0.0549], ["Ga", 0.3333, 0.0004, 0.0546], ["Ga", 0.1666, 0.1662, 0.0548], ["Ga", 0.3335, 0.5, 0.0545], ["Ga", 0.5001, 0.8325, 0.0548], ["Ga", 0.5009, 0.3332, 0.0548], ["Ga", 0.6672, 0.6658, 0.0543], ["Ga", 0.8334, 0.9989, 0.0548], ["Ga", 0.6674, 0.1668, 0.0547], ["Ga", 0.8332, 0.5001, 0.0546], ["Ga", 0.9993, 0.8323, 0.0547], ["Ga", 0.0004, 0.3325, 0.0551], ["N", 0.0, 0.5, 0.068], ["N", 0.1667, 0.8333, 0.068], ["N", 0.0, 0.0, 0.068], ["N", 0.1667, 0.3333, 0.068], ["N", 0.3333, 0.6667, 0.068], ["N", 0.3333, 0.1667, 0.068], ["N", 0.5, 0.5, 0.068], ["N", 0.6667, 0.8333, 0.068], ["N", 0.5, 0.0, 0.068], ["N", 0.6667, 0.3333, 0.068], ["N", 0.8333, 0.6667, 0.068], ["N", 0.8333, 0.1667, 0.068], ["Ga", 0.0, 0.5, 0.1092], ["Ga", 0.1667, 0.8333, 0.1092], ["Ga", 0.0, 0.0, 0.1092], ["Ga", 0.1667, 0.3333, 0.1092], ["Ga", 0.3333, 0.6667, 0.1092], ["Ga", 0.3333, 0.1667, 0.1092], ["Ga", 0.5, 0.5, 0.1092], ["Ga", 0.6667, 0.8333, 0.1092], ["Ga", 0.5, 0.0, 0.1092], ["Ga", 0.6667, 0.3333, 0.1092], ["Ga", 0.8333, 0.6667, 0.1092], ["Ga", 0.8333, 0.1667, 0.1092], ["N", 0.1667, 0.6667, 0.1226], ["N", 0.3333, 1.0, 0.1226], ["N", 0.1667, 0.1667, 0.1226], ["N", 0.3333, 0.5, 0.1226], ["N", 0.5, 0.8333, 0.1226], ["N", 0.5, 0.3333, 0.1226], ["N", 0.6667, 0.6667, 0.1226], ["N", 0.8333, 1.0, 0.1226], ["N", 0.6667, 0.1667, 0.1226], ["N", 0.8333, 0.5, 0.1226], ["N", 0.0, 0.8333, 0.1226], ["N", 1.0, 0.3333, 0.1226], ["Ga", 0.1667, 0.6667, 0.1637], ["Ga", 0.3333, 1.0, 0.1637], ["Ga", 0.1667, 0.1667, 0.1637], ["Ga", 0.3333, 0.5, 0.1637], ["Ga", 0.5, 0.8333, 0.1637], ["Ga", 0.5, 0.3333, 0.1637], ["Ga", 0.6667, 0.6667, 0.1637], ["Ga", 0.8333, 1.0, 0.1637], ["Ga", 0.6667, 0.1667, 0.1637], ["Ga", 0.8333, 0.5, 0.1637], ["Ga", 0.0, 0.8333, 0.1637], ["Ga", 1.0, 0.3333, 0.1637], ["N", 0.0, 0.5, 0.1772], ["N", 0.1667, 0.8333, 0.1772], ["N", 0.0, 0.0, 0.1772], ["N", 0.1667, 0.3333, 0.1772], ["N", 0.3333, 0.6667, 0.1772], ["N", 0.3333, 0.1667, 0.1772], ["N", 0.5, 0.5, 0.1772], ["N", 0.6667, 0.8333, 0.1772], ["N", 0.5, 0.0, 0.1772], ["N", 0.6667, 0.3333, 0.1772], ["N", 0.8333, 0.6667, 0.1772], ["N", 0.8333, 0.1667, 0.1772], ["Ga", 0.0, 0.5, 0.2183], ["Ga", 0.1667, 0.8333, 0.2183], ["Ga", 0.0, 0.0, 0.2183], ["Ga", 0.1667, 0.3333, 0.2183], ["Ga", 0.3333, 0.6667, 0.2183], ["Ga", 0.3333, 0.1667, 0.2183], ["Ga", 0.5, 0.5, 0.2183], ["Ga", 0.6667, 0.8333, 0.2183], ["Ga", 0.5, 0.0, 0.2183], ["Ga", 0.6667, 0.3333, 0.2183], ["Ga", 0.8333, 0.6667, 0.2183], ["Ga", 0.8333, 0.1667, 0.2183], ["N", 0.1667, 0.6667, 0.2318], ["N", 0.3333, 1.0, 0.2318], ["N", 0.1667, 0.1667, 0.2318], ["N", 0.3333, 0.5, 0.2318], ["N", 0.5, 0.8333, 0.2318], ["N", 0.5, 0.3333, 0.2318], ["N", 0.6667, 0.6667, 0.2318], ["N", 0.8333, 1.0, 0.2318], ["N", 0.6667, 0.1667, 0.2318], ["N", 0.8333, 0.5, 0.2318], ["N", 0.0, 0.8333, 0.2318], ["N", 1.0, 0.3333, 0.2318], ["H", 0.3333, 1.0, 0.2532], ["H", 0.1667, 0.1667, 0.2532], ["H", 0.3333, 0.5, 0.2532], ["H", 0.5, 0.8333, 0.2532], ["H", 0.6667, 0.6667, 0.2532], ["H", 0.6667, 0.1667, 0.2532], ["H", 0.8333, 0.5, 0.2532], ["H", 0.0, 0.8333, 0.2532], ["H", 1.0, 0.3333, 0.2532], ["La", 0.6637, 0.2164, 0.7927], ["Ga", 0.8926, 0.0249, 0.9398], ["O", 0.0525, 0.8547, 0.7962], ["O", 0.2643, 0.583, 0.831], ["O", 0.1592, 0.5223, 0.6798], ["O", 0.065, 0.5677, 0.7886], ["La", 0.0003, 0.5254, 0.7429], ["O", 0.8358, 0.1436, 0.96], ["O", 0.5752, 0.2046, 0.8431], ["O", 0.7645, 0.4342, 0.8837], ["O", 0.3227, 0.3322, 0.7774], ["O", 0.6422, 0.1272, 0.911], ["La", 0.6217, 0.0356, 0.8597], ["Ga", 0.1613, 0.6624, 0.951], ["La", 0.5129, 0.8477, 0.9279], ["O", 0.335, 0.688, 0.9603], ["O", 0.8245, 0.3086, 0.7518], ["O", 0.9657, 0.0622, 0.8551], ["Ga", 0.3249, 0.9796, 0.6464], ["Ga", 0.6859, 0.2992, 0.7281], ["O", 0.0171, 0.4958, 0.964], ["Ga", 0.4977, 0.3291, 0.6401], ["O", 0.531, 0.1442, 0.712], ["La", 0.1922, 0.2466, 0.8767], ["O", 0.0898, 0.2487, 0.7025], ["O", 0.719, 0.0946, 0.6724], ["Ga", 0.6665, 0.6521, 0.9486], ["La", 0.56, 0.8498, 0.6624], ["Ga", 0.2769, 0.7003, 0.6927], ["O", 0.338, 0.6621, 0.6282], ["La", 0.2331, 0.1048, 0.811], ["O", 0.2568, 0.0277, 0.6801], ["Ga", 0.3968, 0.1797, 0.6992], ["O", 0.3549, 0.1515, 0.6279], ["O", 0.3579, 0.2549, 0.9112], ["O", 0.411, 0.7637, 0.7746], ["O", 0.3817, 0.0272, 0.789], ["O", 0.6504, 0.6563, 0.796], ["O", 0.5849, 0.3193, 0.7586], ["La", 0.2603, 0.7717, 0.8072], ["O", 0.6593, 0.5881, 0.9122], ["O", 0.2298, 0.0386, 0.8569], ["O", 0.2834, 0.3068, 0.8339], ["O", 0.7051, 0.9419, 0.8207], ["Ga", 0.1725, 0.5196, 0.6414], ["O", 0.8559, 0.6848, 0.6278], ["O", 0.0143, 0.1104, 0.7929], ["O", 0.3939, 0.883, 0.8491], ["O", 0.6568, 0.8061, 0.961], ["O", 0.8384, 0.2176, 0.8252], ["Ga", 0.8928, 0.0835, 0.8216], ["Ga", 0.6604, 0.3917, 0.851], ["O", 0.026, 0.1451, 0.9141], ["Ga", 0.6774, 0.1515, 0.949], ["O", 0.4968, 0.4814, 0.6276], ["O", 0.2803, 0.4518, 0.9122], ["Ga", 0.2507, 0.8955, 0.8691], ["La", 0.9324, 0.6582, 0.901], ["La", 0.4136, 0.9528, 0.7472], ["O", 0.0961, 0.711, 0.8585], ["O", 0.4693, 0.3367, 0.6772], ["La", 0.2708, 0.6257, 0.8793], ["La", 0.838, 0.6948, 0.82], ["O", 0.3199, 0.2444, 0.7251], ["Ga", 0.3262, 0.361, 0.9415], ["O", 0.1684, 0.8464, 0.6265], ["La", 0.4135, 0.5105, 0.8123], ["O", 0.3464, 0.855, 0.6703], ["Ga", 0.9905, 0.8419, 0.7602], ["Ga", 0.8289, 0.827, 0.6423], ["O", 0.0236, 0.8939, 0.9025], ["Ga", 0.0153, 0.695, 0.6442], ["La", 0.9577, 0.1551, 0.6623], ["O", 0.7895, 0.4656, 0.8217], ["O", 0.9982, 0.9819, 0.962], ["La", 0.0002, 0.4487, 0.8329], ["O", 0.4335, 0.6859, 0.698], ["O", 0.6836, 0.3119, 0.9609], ["O", 0.8072, 0.7587, 0.8662], ["O", 0.9785, 0.996, 0.6296], ["O", 0.8391, 0.1985, 0.6244], ["O", 0.9062, 0.6642, 0.7473], ["Ga", 0.1434, 0.8697, 0.7025], ["O", 0.1035, 0.6045, 0.9147], ["O", 0.3184, 0.887, 0.9047], ["La", 0.7583, 0.6486, 0.7111], ["O", 0.1576, 0.8176, 0.9626], ["O", 0.0749, 0.3945, 0.8742], ["O", 0.3426, 0.2016, 0.9625], ["O", 0.2037, 0.7557, 0.721], ["O", 0.4998, 0.4909, 0.9603], ["O", 0.8705, 0.9016, 0.7468], ["La", 0.3369, 0.4398, 0.695], ["La", 0.2104, 0.0107, 0.9333], ["O", 0.7674, 0.9258, 0.9107], ["O", 0.0223, 0.5423, 0.6286], ["O", 0.1447, 0.346, 0.6307], ["O", 0.6559, 0.3174, 0.6291], ["O", 0.5731, 0.5023, 0.8523], ["O", 0.6308, 0.0389, 0.7621], ["O", 0.5071, 0.0151, 0.6284], ["O", 0.1383, 0.9569, 0.7353], ["O", 0.171, 0.3314, 0.9619], ["O", 0.0013, 0.7406, 0.6804], ["Ga", 0.6225, 0.6479, 0.8785], ["O", 0.7779, 0.8347, 0.6779], ["La", 0.5874, 0.3377, 0.9188], ["La", 0.0328, 0.3577, 0.9257], ["Ga", 0.4563, 0.3703, 0.7512], ["O", 0.7838, 0.4573, 0.7075], ["O", 0.8194, 0.6452, 0.9597], ["La", 0.0786, 0.1436, 0.7447], ["La", 0.6568, 0.852, 0.7746], ["Ga", 0.9015, 0.9376, 0.8844], ["O", 0.6786, 0.8258, 0.6246], ["Ga", 0.6801, 0.1717, 0.6424], ["O", 0.5176, 0.0014, 0.9626], ["O", 0.5258, 0.5259, 0.7285], ["O", 0.5197, 0.7339, 0.8824]]}, "structure_after_r2scan": {"lattice_angstrom": [[9.567, 5.524, 0.0], [-9.567, 5.524, 0.0], [0.0, 0.0, 47.588]], "sites_fractional": [["Ga", 0.9991, 0.5039, 0.5889], ["Ga", 0.1656, 0.8346, 0.5875], ["Ga", 0.9976, 0.0015, 0.5911], ["Ga", 0.1659, 0.337, 0.5921], ["Ga", 0.3354, 0.6686, 0.59], ["Ga", 0.3318, 0.1637, 0.5895], ["Ga", 0.4985, 0.5017, 0.5901], ["Ga", 0.6668, 0.8353, 0.5869], ["Ga", 0.4991, 0.0013, 0.5889], ["Ga", 0.6651, 0.3323, 0.5892], ["Ga", 0.8307, 0.6676, 0.5882], ["Ga", 0.8354, 0.1714, 0.5874], ["N", 0.1674, 0.6685, 0.5756], ["N", 0.3327, 0.9998, 0.5754], ["N", 0.1657, 0.169, 0.5781], ["N", 0.3316, 0.4998, 0.5764], ["N", 0.4987, 0.8354, 0.5758], ["N", 0.4985, 0.3323, 0.5763], ["N", 0.665, 0.6656, 0.5752], ["N", 0.8352, 0.0041, 0.5752], ["N", 0.6648, 0.1674, 0.5753], ["N", 0.8309, 0.5, 0.5765], ["N", 0.9983, 0.836, 0.5757], ["N", 0.0034, 0.3399, 0.5758], ["Ga", 0.1673, 0.6668, 0.5349], ["Ga", 0.3336, 0.0003, 0.5347], ["Ga", 0.1662, 0.1674, 0.536], ["Ga", 0.3327, 0.4995, 0.5356], ["Ga", 0.4992, 0.8334, 0.5349], ["Ga", 0.4998, 0.3334, 0.5353], ["Ga", 0.666, 0.6657, 0.5346], ["Ga", 0.8343, 0.0007, 0.5347], ["Ga", 0.6662, 0.1667, 0.5347], ["Ga", 0.833, 0.4998, 0.535], ["Ga", 0.9997, 0.8343, 0.5349], ["Ga", 0.0016, 0.3348, 0.5351], ["N", 0.0, 0.5, 0.5216], ["N", 0.1667, 0.8333, 0.5216], ["N", 0.0, 0.0, 0.5216], ["N", 0.1667, 0.3333, 0.5216], ["N", 0.3333, 0.6667, 0.5216], ["N", 0.3333, 0.1667, 0.5216], ["N", 0.5, 0.5, 0.5216], ["N", 0.6667, 0.8333, 0.5216], ["N", 0.5, 0.0, 0.5216], ["N", 0.6667, 0.3333, 0.5216], ["N", 0.8333, 0.6667, 0.5216], ["N", 0.8333, 0.1667, 0.5216], ["Ga", 0.0, 0.5, 0.4804], ["Ga", 0.1667, 0.8333, 0.4804], ["Ga", 0.0, 0.0, 0.4804], ["Ga", 0.1667, 0.3333, 0.4804], ["Ga", 0.3333, 0.6667, 0.4804], ["Ga", 0.3333, 0.1667, 0.4804], ["Ga", 0.5, 0.5, 0.4804], ["Ga", 0.6667, 0.8333, 0.4804], ["Ga", 0.5, 0.0, 0.4804], ["Ga", 0.6667, 0.3333, 0.4804], ["Ga", 0.8333, 0.6667, 0.4804], ["Ga", 0.8333, 0.1667, 0.4804], ["N", 0.1667, 0.6667, 0.467], ["N", 0.3333, 1.0, 0.467], ["N", 0.1667, 0.1667, 0.467], ["N", 0.3333, 0.5, 0.467], ["N", 0.5, 0.8333, 0.467], ["N", 0.5, 0.3333, 0.467], ["N", 0.6667, 0.6667, 0.467], ["N", 0.8333, 1.0, 0.467], ["N", 0.6667, 0.1667, 0.467], ["N", 0.8333, 0.5, 0.467], ["N", 0.0, 0.8333, 0.467], ["N", 1.0, 0.3333, 0.467], ["Ga", 0.1667, 0.6667, 0.4259], ["Ga", 0.3333, 1.0, 0.4259], ["Ga", 0.1667, 0.1667, 0.4259], ["Ga", 0.3333, 0.5, 0.4259], ["Ga", 0.5, 0.8333, 0.4259], ["Ga", 0.5, 0.3333, 0.4259], ["Ga", 0.6667, 0.6667, 0.4259], ["Ga", 0.8333, 1.0, 0.4259], ["Ga", 0.6667, 0.1667, 0.4259], ["Ga", 0.8333, 0.5, 0.4259], ["Ga", 0.0, 0.8333, 0.4259], ["Ga", 1.0, 0.3333, 0.4259], ["N", 0.0, 0.5, 0.4124], ["N", 0.1667, 0.8333, 0.4124], ["N", 0.0, 0.0, 0.4124], ["N", 0.1667, 0.3333, 0.4124], ["N", 0.3333, 0.6667, 0.4124], ["N", 0.3333, 0.1667, 0.4124], ["N", 0.5, 0.5, 0.4124], ["N", 0.6667, 0.8333, 0.4124], ["N", 0.5, 0.0, 0.4124], ["N", 0.6667, 0.3333, 0.4124], ["N", 0.8333, 0.6667, 0.4124], ["N", 0.8333, 0.1667, 0.4124], ["Ga", 0.0, 0.5, 0.3713], ["Ga", 0.1667, 0.8333, 0.3713], ["Ga", 0.0, 0.0, 0.3713], ["Ga", 0.1667, 0.3333, 0.3713], ["Ga", 0.3333, 0.6667, 0.3713], ["Ga", 0.3333, 0.1667, 0.3713], ["Ga", 0.5, 0.5, 0.3713], ["Ga", 0.6667, 0.8333, 0.3713], ["Ga", 0.5, 0.0, 0.3713], ["Ga", 0.6667, 0.3333, 0.3713], ["Ga", 0.8333, 0.6667, 0.3713], ["Ga", 0.8333, 0.1667, 0.3713], ["N", 0.1667, 0.6667, 0.3578], ["N", 0.3333, 1.0, 0.3578], ["N", 0.1667, 0.1667, 0.3578], ["N", 0.3333, 0.5, 0.3578], ["N", 0.5, 0.8333, 0.3578], ["N", 0.5, 0.3333, 0.3578], ["N", 0.6667, 0.6667, 0.3578], ["N", 0.8333, 1.0, 0.3578], ["N", 0.6667, 0.1667, 0.3578], ["N", 0.8333, 0.5, 0.3578], ["N", 0.0, 0.8333, 0.3578], ["N", 1.0, 0.3333, 0.3578], ["H", 0.3333, 1.0, 0.3364], ["H", 0.1667, 0.1667, 0.3364], ["H", 0.3333, 0.5, 0.3364], ["H", 0.5, 0.8333, 0.3364], ["H", 0.6667, 0.6667, 0.3364], ["H", 0.6667, 0.1667, 0.3364], ["H", 0.8333, 0.5, 0.3364], ["H", 0.0, 0.8333, 0.3364], ["H", 1.0, 0.3333, 0.3364], ["Ga", 0.0004, 0.4981, 0.0021], ["Ga", 0.1666, 0.8361, 0.001], ["Ga", 0.0003, 0.9987, 0.0], ["Ga", 0.1674, 0.3317, 0.9998], ["Ga", 0.3322, 0.6678, 0.9995], ["Ga", 0.3392, 0.1679, 0.999], ["Ga", 0.497, 0.4968, 0.0007], ["Ga", 0.6658, 0.8309, 0.0005], ["Ga", 0.4999, 0.9973, 0.0019], ["Ga", 0.6707, 0.3337, 0.0009], ["Ga", 0.8348, 0.6632, 0.9986], ["Ga", 0.8364, 0.1641, 0.0008], ["N", 0.1679, 0.6687, 0.0142], ["N", 0.335, 0.0002, 0.014], ["N", 0.1695, 0.1657, 0.0131], ["N", 0.3328, 0.5012, 0.0132], ["N", 0.4999, 0.8301, 0.0139], ["N", 0.504, 0.3349, 0.0136], ["N", 0.6665, 0.664, 0.013], ["N", 0.8325, 0.9973, 0.0135], ["N", 0.67, 0.1656, 0.0139], ["N", 0.8346, 0.4999, 0.0141], ["N", 0.9974, 0.8311, 0.0135], ["N", 0.0005, 0.3297, 0.0139], ["Ga", 0.1674, 0.6675, 0.0547], ["Ga", 0.3333, 0.0004, 0.0547], ["Ga", 0.1673, 0.1666, 0.054], ["Ga", 0.3332, 0.5004, 0.0543], ["Ga", 0.4998, 0.8324, 0.0547], ["Ga", 0.5003, 0.3334, 0.0545], ["Ga", 0.667, 0.6661, 0.0541], ["Ga", 0.8333, 0.9996, 0.0546], ["Ga", 0.6674, 0.1668, 0.0548], ["Ga", 0.8333, 0.5006, 0.0547], ["Ga", 0.9991, 0.8327, 0.0543], ["Ga", 0.0003, 0.3327, 0.0547], ["N", 0.0, 0.5, 0.068], ["N", 0.1667, 0.8333, 0.068], ["N", 0.0, 0.0, 0.068], ["N", 0.1667, 0.3333, 0.068], ["N", 0.3333, 0.6667, 0.068], ["N", 0.3333, 0.1667, 0.068], ["N", 0.5, 0.5, 0.068], ["N", 0.6667, 0.8333, 0.068], ["N", 0.5, 0.0, 0.068], ["N", 0.6667, 0.3333, 0.068], ["N", 0.8333, 0.6667, 0.068], ["N", 0.8333, 0.1667, 0.068], ["Ga", 0.0, 0.5, 0.1092], ["Ga", 0.1667, 0.8333, 0.1092], ["Ga", 0.0, 0.0, 0.1092], ["Ga", 0.1667, 0.3333, 0.1092], ["Ga", 0.3333, 0.6667, 0.1092], ["Ga", 0.3333, 0.1667, 0.1092], ["Ga", 0.5, 0.5, 0.1092], ["Ga", 0.6667, 0.8333, 0.1092], ["Ga", 0.5, 0.0, 0.1092], ["Ga", 0.6667, 0.3333, 0.1092], ["Ga", 0.8333, 0.6667, 0.1092], ["Ga", 0.8333, 0.1667, 0.1092], ["N", 0.1667, 0.6667, 0.1226], ["N", 0.3333, 1.0, 0.1226], ["N", 0.1667, 0.1667, 0.1226], ["N", 0.3333, 0.5, 0.1226], ["N", 0.5, 0.8333, 0.1226], ["N", 0.5, 0.3333, 0.1226], ["N", 0.6667, 0.6667, 0.1226], ["N", 0.8333, 1.0, 0.1226], ["N", 0.6667, 0.1667, 0.1226], ["N", 0.8333, 0.5, 0.1226], ["N", 0.0, 0.8333, 0.1226], ["N", 1.0, 0.3333, 0.1226], ["Ga", 0.1667, 0.6667, 0.1637], ["Ga", 0.3333, 1.0, 0.1637], ["Ga", 0.1667, 0.1667, 0.1637], ["Ga", 0.3333, 0.5, 0.1637], ["Ga", 0.5, 0.8333, 0.1637], ["Ga", 0.5, 0.3333, 0.1637], ["Ga", 0.6667, 0.6667, 0.1637], ["Ga", 0.8333, 1.0, 0.1637], ["Ga", 0.6667, 0.1667, 0.1637], ["Ga", 0.8333, 0.5, 0.1637], ["Ga", 0.0, 0.8333, 0.1637], ["Ga", 1.0, 0.3333, 0.1637], ["N", 0.0, 0.5, 0.1772], ["N", 0.1667, 0.8333, 0.1772], ["N", 0.0, 0.0, 0.1772], ["N", 0.1667, 0.3333, 0.1772], ["N", 0.3333, 0.6667, 0.1772], ["N", 0.3333, 0.1667, 0.1772], ["N", 0.5, 0.5, 0.1772], ["N", 0.6667, 0.8333, 0.1772], ["N", 0.5, 0.0, 0.1772], ["N", 0.6667, 0.3333, 0.1772], ["N", 0.8333, 0.6667, 0.1772], ["N", 0.8333, 0.1667, 0.1772], ["Ga", 0.0, 0.5, 0.2183], ["Ga", 0.1667, 0.8333, 0.2183], ["Ga", 0.0, 0.0, 0.2183], ["Ga", 0.1667, 0.3333, 0.2183], ["Ga", 0.3333, 0.6667, 0.2183], ["Ga", 0.3333, 0.1667, 0.2183], ["Ga", 0.5, 0.5, 0.2183], ["Ga", 0.6667, 0.8333, 0.2183], ["Ga", 0.5, 0.0, 0.2183], ["Ga", 0.6667, 0.3333, 0.2183], ["Ga", 0.8333, 0.6667, 0.2183], ["Ga", 0.8333, 0.1667, 0.2183], ["N", 0.1667, 0.6667, 0.2318], ["N", 0.3333, 1.0, 0.2318], ["N", 0.1667, 0.1667, 0.2318], ["N", 0.3333, 0.5, 0.2318], ["N", 0.5, 0.8333, 0.2318], ["N", 0.5, 0.3333, 0.2318], ["N", 0.6667, 0.6667, 0.2318], ["N", 0.8333, 1.0, 0.2318], ["N", 0.6667, 0.1667, 0.2318], ["N", 0.8333, 0.5, 0.2318], ["N", 0.0, 0.8333, 0.2318], ["N", 1.0, 0.3333, 0.2318], ["H", 0.3333, 1.0, 0.2532], ["H", 0.1667, 0.1667, 0.2532], ["H", 0.3333, 0.5, 0.2532], ["H", 0.5, 0.8333, 0.2532], ["H", 0.6667, 0.6667, 0.2532], ["H", 0.6667, 0.1667, 0.2532], ["H", 0.8333, 0.5, 0.2532], ["H", 0.0, 0.8333, 0.2532], ["H", 1.0, 0.3333, 0.2532], ["La", 0.6106, 0.2073, 0.7969], ["Ga", 0.8873, 0.0336, 0.938], ["O", 0.0094, 0.8443, 0.796], ["O", 0.2187, 0.575, 0.8311], ["O", 0.1506, 0.5269, 0.6796], ["O", 0.0289, 0.553, 0.7892], ["La", 0.9692, 0.5157, 0.7436], ["O", 0.8342, 0.1534, 0.9597], ["O", 0.5406, 0.2102, 0.8479], ["O", 0.7308, 0.4376, 0.8865], ["O", 0.2812, 0.3609, 0.7694], ["O", 0.6307, 0.1472, 0.9121], ["La", 0.5918, 0.0502, 0.8659], ["Ga", 0.1529, 0.6768, 0.95], ["La", 0.5001, 0.8436, 0.9281], ["O", 0.3236, 0.6907, 0.9606], ["O", 0.7917, 0.3046, 0.7582], ["O", 0.9614, 0.0664, 0.8529], ["Ga", 0.3158, 0.9783, 0.6473], ["Ga", 0.6583, 0.2861, 0.7323], ["O", 0.0163, 0.5079, 0.9643], ["Ga", 0.4923, 0.3283, 0.6406], ["O", 0.5093, 0.1343, 0.7145], ["La", 0.1835, 0.272, 0.8761], ["O", 0.0762, 0.2551, 0.7025], ["O", 0.71, 0.0918, 0.6728], ["Ga", 0.6654, 0.6629, 0.9483], ["La", 0.5506, 0.8468, 0.6631], ["Ga", 0.2662, 0.7039, 0.6937], ["O", 0.3331, 0.6619, 0.6284], ["La", 0.179, 0.0818, 0.8174], ["O", 0.2423, 0.0238, 0.6804], ["Ga", 0.3839, 0.1772, 0.6994], ["O", 0.349, 0.1508, 0.6284], ["O", 0.3437, 0.2883, 0.9135], ["O", 0.3662, 0.7587, 0.7754], ["O", 0.3353, 0.0305, 0.7922], ["O", 0.5852, 0.6237, 0.7882], ["O", 0.5493, 0.3142, 0.7606], ["La", 0.2133, 0.7638, 0.8076], ["O", 0.6373, 0.6024, 0.912], ["O", 0.2133, 0.0582, 0.8669], ["O", 0.2676, 0.3046, 0.8319], ["O", 0.7248, 0.8882, 0.8119], ["Ga", 0.166, 0.5208, 0.6416], ["O", 0.8484, 0.6836, 0.6277], ["O", 0.0106, 0.1437, 0.7948], ["O", 0.3746, 0.8959, 0.8466], ["O", 0.6597, 0.8166, 0.961], ["O", 0.7766, 0.1691, 0.8286], ["Ga", 0.8648, 0.065, 0.8197], ["Ga", 0.6317, 0.4003, 0.8533], ["O", 0.0261, 0.1625, 0.914], ["Ga", 0.6714, 0.1558, 0.9493], ["O", 0.4954, 0.4823, 0.6279], ["O", 0.2644, 0.4854, 0.9112], ["Ga", 0.248, 0.9154, 0.87], ["La", 0.9132, 0.6648, 0.8964], ["La", 0.3714, 0.9546, 0.7504], ["O", 0.0899, 0.739, 0.8596], ["O", 0.4653, 0.3361, 0.6776], ["La", 0.2471, 0.6434, 0.8774], ["La", 0.7739, 0.6908, 0.8156], ["O", 0.3047, 0.2414, 0.7244], ["Ga", 0.3221, 0.4078, 0.9387], ["O", 0.1626, 0.8452, 0.6266], ["La", 0.3635, 0.5078, 0.8077], ["O", 0.3415, 0.8572, 0.6706], ["Ga", 0.9602, 0.842, 0.7589], ["Ga", 0.8217, 0.8266, 0.6422], ["O", 0.9782, 0.8891, 0.9064], ["Ga", 0.0085, 0.6942, 0.6438], ["La", 0.9479, 0.1528, 0.6633], ["O", 0.7632, 0.4623, 0.8245], ["O", 0.9935, 0.9958, 0.9617], ["La", 0.958, 0.417, 0.8303], ["O", 0.4215, 0.687, 0.6989], ["O", 0.6866, 0.3181, 0.9624], ["O", 0.7846, 0.7664, 0.8645], ["O", 0.973, 0.9946, 0.6298], ["O", 0.8339, 0.1998, 0.6249], ["O", 0.8811, 0.6673, 0.7443], ["Ga", 0.1223, 0.8668, 0.7027], ["O", 0.0856, 0.6182, 0.9145], ["O", 0.3266, 0.8984, 0.9036], ["La", 0.7356, 0.623, 0.7062], ["O", 0.1594, 0.8361, 0.9621], ["O", 0.0417, 0.3988, 0.8745], ["O", 0.3619, 0.1778, 0.9614], ["O", 0.1835, 0.7537, 0.7211], ["O", 0.4915, 0.5006, 0.9604], ["O", 0.853, 0.9199, 0.7492], ["La", 0.3204, 0.4365, 0.6944], ["La", 0.1914, 0.0302, 0.9309], ["O", 0.7558, 0.9516, 0.9088], ["O", 0.0159, 0.5419, 0.6283], ["O", 0.1414, 0.3475, 0.6312], ["O", 0.6503, 0.3161, 0.6295], ["O", 0.5504, 0.517, 0.851], ["O", 0.5866, 0.0323, 0.7673], ["O", 0.5015, 0.0139, 0.6286], ["O", 0.1154, 0.954, 0.7354], ["O", 0.1703, 0.3419, 0.9615], ["O", 0.9866, 0.7355, 0.6797], ["Ga", 0.601, 0.6587, 0.8776], ["O", 0.7671, 0.8295, 0.6777], ["La", 0.5681, 0.3449, 0.9239], ["La", 0.0144, 0.369, 0.9253], ["Ga", 0.4342, 0.3792, 0.7505], ["O", 0.7658, 0.4348, 0.7095], ["O", 0.8061, 0.6387, 0.9603], ["La", 0.0696, 0.1557, 0.7465], ["La", 0.6177, 0.8393, 0.7685], ["Ga", 0.8821, 0.9432, 0.8824], ["O", 0.672, 0.8271, 0.6247], ["Ga", 0.6732, 0.1689, 0.6426], ["O", 0.5252, 0.9988, 0.9638], ["O", 0.5134, 0.5254, 0.7254], ["O", 0.5014, 0.7487, 0.8817]]}, "definitions": "The barrier for holes is the channel's valence edge less the insulator's, and that for electrons is the insulator's conduction edge less the channel's. By our own rule, the glass's valence edge passes over one filled level for every 20 anions, which in oxides usually puts it 0.2 to 0.7 eV under the highest, and with nitrogen can put it further. Its conduction edge passes over up to as many empty levels that are spread over fewer than ten atoms.", "run_times": ["r²SCAN and HSE06 on the channel's crystal (4 atoms): 11 s on 16 vCPUs (Intel Xeon).", "melt, quench and vibrations of the glass with PET-MAD, 6 runs (105 atoms): 1,977 to 2,139 s each on 4 vCPUs (AMD EPYC).", "r²SCAN relaxation of the glass in the DFT code, 6 runs (105 atoms): 121 to 1,697 s each on 16 vCPUs (AMD EPYC).", "levels of the glass in the DFT code, once with HSE06 and twice with dielectric-dependent PBE0, 6 runs (105 atoms): 342 to 593 s each on 16 vCPUs (AMD EPYC, Intel Xeon).", "melt and quench of the insulator on the channel with PET-MAD, 10 runs (287 atoms): 751 to 4,426 s each on 16 vCPUs (AMD EPYC, Intel Xeon).", "r²SCAN relaxation of the stack in the DFT code, 10 runs (377 atoms): 345 to 1,064 s each on 16 vCPUs (AMD EPYC, Intel Xeon)."]}